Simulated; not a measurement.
{"formula": "Fe15Ge", "space_group": "Cmmm", "property": "relaxed structure and formation energy", "method": {"name": "r²SCAN", "program": "dft", "known_error": "On magnetic metals in our tests, it missed measured formation enthalpies by 0.08 eV per atom and volumes by 2% on average. Its competing phases and elements may have used one too. Put on one zero, their energies agreed within 0.13 meV per atom in nine of ten, but about one magnetic run in fifty ended in another state."}, "notes": ["A learned potential took the relaxation's first steps, and DFT finished it. No distortion of lower symmetry was looked for, except any that an order of spins or orbitals brings, so the crystal may be unstable against one.", "The hull is built from a list of measured and predicted phases of these elements, in the same method. Most of those were relaxed by a learned potential and then loosely by DFT, which in a few left the potential's cell as it was.", "In our tests the cohesive energies of 22 transition metals missed by 0.4 eV per atom on average, and a compound carries its elements' errors in proportion.", "The states at the Fermi level are averaged over about 0.1 eV.", "A label such as Fe1 counts that element's sites, in the structure's order.", "The formation energy is relative to ferromagnetic bcc Fe and diamond Ge.", "Our list of phases has no other structure of this formula, so none was compared.", "r²SCAN puts the magnetic metals Cr, Fe and Co too low in energy beside many of their compounds, so one that has been made can seem unstable, most of all where that element is among its competing phases. In our tests, the formation energies of CoSb, Co₂P, Zr₂Co, HfCo₂, FeGe, FeSi and Cr₃Si lay about 0.1 to 0.2 eV per atom above measured ones, but those of Pt's alloys with Cr or Fe (CrPt₃, FePt, FePt₃ and Fe₃Pt) lay about as far below.", "r²SCAN can give a metal moments that are too large, or that the real one lacks, and can choose the wrong order."], "values": {"formation_energy_eV_per_atom": -0.034, "energy_above_hull_meV_per_atom": 0, "cohesive_energy_eV_per_atom": 4.65, "band_gap_eV": 0.0, "states_at_fermi_level_per_eV_per_atom": 0.5, "unenhanced_sommerfeld_coefficient_mJ_per_K2_per_mol_of_atoms": 1.17, "density_g_per_cm3": 8.0, "volume_Å3_per_atom": 11.81, "magnetic_order": "ferromagnetic", "kind_of_order_is_decided_in_this_method": true, "net_moment_μB_per_formula_unit": 38.94, "dimensions_of_bonding": 3, "is_polar": false, "nearest_neighbours_Å": {"Fe–Fe": 2.45, "Fe–Ge": 2.49}, "neighbours": {"Fe1, Fe2 and Fe4": "14 Fe (8 at 2.45 to 2.49 and 6 at 2.84 to 2.88 Å)", "Fe3": "12 Fe (8 at 2.49 and 4 at 2.87 Å) and 2 Ge at 2.88 Å", "Fe5": "12 Fe (4 at 2.48, 2 at 2.49 and 6 at 2.88 Å) and 2 Ge at 2.49 Å", "Fe6": "13 Fe (8 at 2.48 to 2.50 and 5 at 2.86 to 2.88 Å) and 1 Ge at 2.85 Å", "Fe7": "13 Fe (7 at 2.45 to 2.50 and 6 at 2.82 to 2.94 Å) and 1 Ge at 2.52 Å", "Ge": "14 Fe (8 at 2.49 to 2.52 and 6 at 2.85 to 2.88 Å)"}, "lowest_mixture_of_other_formulas": [{"formula": "Fe9Ge", "space_group": "C2/m", "share_of_atoms": 0.625, "formation_energy_eV_per_atom": -0.05, "structure_is_by_analogy": true}, {"formula": "Fe", "share_of_atoms": 0.375}], "energy_above_that_mixture_meV_per_atom": -3}, "structure": {"cell": {"a": 5.768, "b": 8.107, "c": 8.082}, "sites": [["Fe", "2a", 0, 0, 0], ["Fe", "2b", 0.5, 0, 0], ["Fe", "2c", 0.5, 0, 0.5], ["Fe", "4e", 0.25, 0.25, 0], ["Fe", "4f", 0.25, 0.25, 0.5], ["Fe", "8n", 0, 0.2485, 0.2506], ["Fe", "8o", 0.2551, 0, 0.2469], ["Ge", "2d", 0, 0, 0.5]], "relaxed_in": "r²SCAN", "before_relaxation": {"source": "a guess, made by putting other elements into another crystal's structure, and relaxing or resizing it with learned potentials", "space_group": "Cmmm", "cell": {"a": 5.733, "b": 8.128, "c": 8.109}, "sites": [["Fe", "2a", 0, 0, 0], ["Fe", "2b", 0.5, 0, 0], ["Fe", "2c", 0.5, 0, 0.5], ["Fe", "4e", 0.25, 0.25, 0], ["Fe", "4f", 0.25, 0.25, 0.5], ["Fe", "8n", 0, 0.248, 0.2508], ["Fe", "8o", 0.2552, 0, 0.2466], ["Ge", "2d", 0, 0, 0.5]]}}, "notes_on_the_results": {"notes": ["The relaxed crystal is itself among the listed phases, one built by analogy with a form of MnFe₁₄Ge."]}, "run_times": {"relaxation_and_ground_state": ["The learned potential PET-OMat, first guess at the structure, which DFT may not use (16 atoms): 7 s on 4 vCPUs (AMD EPYC).", "r²SCAN single point, 2 runs (16 atoms): 20 s (48 k-points, spin-polarised) and 23 s (256 k-points, light settings) on 4 vCPUs (AMD EPYC).", "r²SCAN single point, 33 runs (spin-polarised): from 11 s (16 atoms, 256 k-points, light settings) to 82 s (32 atoms, 128 k-points, light settings) on 16 vCPUs (AMD EPYC), summing to 12 min.", "r²SCAN relaxation, 5 runs (16 atoms, spin-polarised): from 31 s (216 k-points, 5 steps) to 95 s (1,152 k-points, 4 steps) on 16 vCPUs (AMD EPYC), summing to 4.1 min.", "r²SCAN single point, 11 runs (16 atoms, spin-polarised): from 33 s to 8.6 min (both of those: 256 k-points, light settings) on 16 vCPUs (AMD EPYC), summing to 42 min.", "r²SCAN single point with band energies (16 atoms, 1,152 k-points, bands at 193 k-points, spin-polarised): 78 s on 16 vCPUs (AMD EPYC).", "Together these used 16 vCPU-hours."]}}